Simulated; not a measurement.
{"formula": "BaV6O11", "space_group": "Cmcm", "property": "core-level shift in X-ray photoemission", "of": {"line": "Ba 3d", "reference": "barium, in space group 229"}, "method": {"name": "r²SCAN without a U or spin–orbit coupling, with a core electron lifted to the Fermi level on one atom in a supercell of 108 atoms, and the valence electrons relaxed (ΔSCF). Our own script subtracts the reference crystal's result", "program": "VASP 6.6.1", "known_error": "Our only tests on magnets were ten lines of Fe, Co, Ni, NiO, Co₃Sn₂S₂, CuBi₂O₄ and VN (to which r²SCAN gives moments), of which divalent Cu's lay 1.5 eV below the measured one, and the others from 0.7 below to 0.4 above, while in ionic oxides without moments most lines were about 1 eV too high."}, "notes": ["A positive shift is a higher binding energy than the reference's. The initial-state part is from the level's depth in the ground state, and the screening part is positive where the hole is screened less well than in the reference. Satellites, vibrations and surfaces are left out.", "The level's depth is from the crystal's own cell, and the screening part from two runs of the supercell with the same settings, with the hole and without. There the hole's atom is a species of its own, and the others may have softer PAW files.", "The reference was calculated at its measured structure.", "The remaining notes are on the crystal's structure and ground state.", "In our tests on oxides, the gap in r²SCAN with a U missed measured ones by 0.5 eV on average, and was about as often too wide as too narrow.", "r²SCAN+U can choose the wrong magnetic order, or give one to a crystal that really has none.", "With a U, an order of the d orbitals can distort a crystal far more than it really does."], "caution": "Some of these results are doubtful; see the notes after them.", "values": {"binding_energy_from_the_fermi_level_eV": 779.43, "binding_energy_shift_eV": -1.07, "initial_state_part_eV": -2.45, "screening_part_eV": 1.38, "counted_from": "the Fermi level", "reference_counted_from": "the Fermi level"}, "structure": {"cell": {"a": 5.801, "b": 10.159, "c": 13.315}, "sites": [["Ba", "4c", 0, 0.1692, 0.25], ["V", "4a", 0, 0, 0], ["V", "4c", 0, 0.834, 0.25], ["V", "8d", 0.25, 0.25, 0], ["V", "8f", 0, 0.4965, 0.6469], ["O", "4c", 0, 0.6529, 0.25], ["O", "8f", 0, 0.1716, 0.5847], ["O", "8f", 0, 0.3262, 0.0765], ["O", "8g", 0.2212, 0.4279, 0.25], ["O", "16h", 0.2429, 0.0885, 0.0783]], "relaxed_in": "r²SCAN+U (U = 1 eV on V)", "starting_structure": "a calculated one from the Materials Project"}, "ground_state": {"method": "r²SCAN+U", "program": "our DFT code", "energy_above_hull_meV_per_atom": 10, "magnetic_order": "ferromagnetic"}, "notes_on_the_results": {"notes": ["The spins were started in the crystal's ferromagnetic order, but without its U. The reference, barium, is calculated with no moments allowed, so any shift includes what the moments themselves do.", "A magnetic oxide or halide that has no gap here may be a false metal, whose orbitals can rearrange throughout the supercell once the hole lowers the symmetry, and so make the hole too cheap. A cell of 36 atoms gives the same cost within 0.1 eV, which shows no sign of such a rearrangement. It doesn't tell whether the real crystal has a gap.", "Its ground state has a gap, but any that it has in VASP's r²SCAN is too narrow to be told from none on this mesh, so it is treated as a metal.", "The remaining notes are on the crystal's structure and ground state.", "The crystal's relaxation began in space group P6_3/mmc with 36 atoms in the primitive cell, and didn't keep that symmetry."]}, "run_times": {"this_property": ["VASP, r²SCAN ground state with its core levels, 2 runs: 29 s (1 atom, 15×15×15 k-mesh) and 24 min (36 atoms, 147 k-points, spin-polarised) on 16 vCPUs.", "VASP, r²SCAN ΔSCF core-level binding energy from a ground state and a core-hole run, 3 runs: from 5.8 min (27 atoms, 3×3×3 k-mesh) to 1.7 h (108 atoms, 3×3×3 k-mesh, spin-polarised) on 16 vCPUs (AMD EPYC), summing to 2.1 h.", "Together these used 40 vCPU-hours.", "Its runs, timed or not, include those on its reference."]}}